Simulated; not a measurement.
{"formula": "CaNiGa", "space_group": "P4/nmm", "property": "Bader charges", "method": {"name": "r²SCAN, with Bader's analysis of the density", "program": "our DFT code", "known_error": "In our tests on over 100 crystals, our DFT code's and VASP's mean charges of an element differed by 0.01 e in the median, and by about 0.3 e at most, in perchlorates, where our DFT code's match a calculation with all the electrons."}, "notes": ["A Bader charge is not an oxidation state: in a salt it's usually smaller, and in an alloy it also counts how the atoms share the space.", "Our own script averages the atoms' charges, and gives any maximum of the density on a bond between two like atoms of a non-metal or metalloid to those atoms.", "Electrons between the atoms, as in an electride, count as an atom's unless the density has a maximum there."], "values": {"mean_charges_e": {"Ca": 1.34, "Ni": -0.6, "Ga": -0.74}, "mean_basin_volumes_Å3": {"Ca": 15.5, "Ni": 16.6, "Ga": 27.5}}, "structure": {"origin_choice": 2, "cell": {"a": 4.221, "c": 6.682}, "sites": [["Ca", "2c", 0.25, 0.25, 0.3158], ["Ni", "2a", 0.75, 0.25, 0], ["Ga", "2c", 0.25, 0.25, 0.8253]], "relaxed_in": "r²SCAN", "starting_structure": "a calculated one from the Alexandria database"}, "ground_state": {"method": "r²SCAN", "program": "our DFT code", "energy_above_hull_meV_per_atom": 26, "magnetic_order": "none"}, "run_times": {"this_property": ["Our DFT code, r²SCAN single point with Bader charges (6 atoms, 720 k-points): 31 s on 4 vCPUs (Intel Xeon)."]}}